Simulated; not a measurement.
{"formula": "BaCa2Au9", "space_group": "R-3m", "property": "electric field gradients and quadrupole couplings", "method": {"name": "r²SCAN", "program": "dft", "known_error": "These runs use's own PAW data, which differ from the ground state's."}, "notes": ["The gradients are for atoms at rest. Vzz is the tensor's principal value of largest size. A coupling is the size of eQVzz/h, for the isotope's tabulated quadrupole moment Q (Stone, IAEA, INDC(NDS)-0833, 2021). A site's number counts its element's sites in the structure's order.", "Spin–orbit coupling is left out, which can move the gradients at and beside Au. In our tests it moved some heavy elements' by next to nothing, and Bi's in Bi₂Se₃ by over half."], "caution": "Some of these results are doubtful; see the notes after them.", "structure": {"cell": {"a": 5.707, "c": 27.666}, "sites": [["Ba", "3a", 0, 0, 0], ["Ca", "6c", 0, 0, 0.1443], ["Au", "3b", 0, 0, 0.5], ["Au", "6c", 0, 0, 0.3329], ["Au", "18h", 0.1646, 0.8354, 0.2471]], "relaxed_in": "r²SCAN", "starting_structure": "a calculated one from the Alexandria database"}, "values": {"sites": {"Ba": {"Vzz_1e21_V_per_m2": 10.7, "asymmetry": 0.0, "isotope": "137Ba", "quadrupole_coupling_size_MHz": 60.9, "highest_NQR_line_MHz": 30.4}, "Ca": {"Vzz_1e21_V_per_m2": -0.14, "asymmetry": 0.0, "isotope": "43Ca", "quadrupole_coupling_size_MHz": 0.141, "highest_NQR_line_MHz": 0.03}, "Au1": {"Vzz_1e21_V_per_m2": -21.8, "asymmetry": 0.0, "Vzz_axis": "along c", "isotope": "197Au", "quadrupole_coupling_size_MHz": 288, "highest_NQR_line_MHz": 144}, "Au2": {"Vzz_1e21_V_per_m2": -24.9, "asymmetry": 0.0, "Vzz_axis": "along c", "isotope": "197Au", "quadrupole_coupling_size_MHz": 330, "highest_NQR_line_MHz": 165}, "Au3": {"Vzz_1e21_V_per_m2": -19.4, "asymmetry": 0.8, "Vzz_axis": "at 40° to its shortest bond (to Au)", "isotope": "197Au", "quadrupole_coupling_size_MHz": 257, "highest_NQR_line_MHz": 142}}}, "ground_state": {"method": "r²SCAN", "program": "dft", "energy_above_hull_meV_per_atom": 39, "magnetic_order": "none"}, "notes_on_the_results": {"notes": ["By Löwdin's projections in the DFT code, Au1's d orbitals hold 9.70 electrons, and dxy + dx²−y² − (dxz + dyz)/2 − dz² is +0.01, with z along the axis of Vzz; Au2's d orbitals hold 9.74 electrons, and dxy + dx²−y² − (dxz + dyz)/2 − dz² is +0.02, with z along the axis of Vzz; Au3's d orbitals hold 9.72 electrons, and dxy + dx²−y² − (dxz + dyz)/2 − dz² is +0.02, with z along the axis of Vzz. These counts move charge from anions to cations, so they compare only between sites with like neighbours, and to about 0.03 electron. A positive imbalance makes Vzz more positive, but uneven p orbitals, which aren't counted, often outweigh it.", "The gradient at Au1, Au2 and Au3 is less sure than the known error says. Those of linear gold(I) were 11 to 38% too small, and those of square-planar gold(III) up to 1.9 mm/s off, most of all where the measured one is near zero.", "At Ba and Ca, a coarser mesh of k-points may change the gradient by up to a quarter, or by 0.04 × 10²¹ V/m² where it is small.", "Where the asymmetry is near 1, Vzz's sign and axis say little."]}, "run_times": {"this_property": ["r²SCAN single point with electric field gradients (12 atoms, 864 k-points): 2.2 min on 4 vCPUs (Intel Xeon).", "r²SCAN single point with electric field gradients on a coarser k-mesh as a check (12 atoms, 392 k-points): 49 s on 4 vCPUs (Intel Xeon).", "r²SCAN single point (12 atoms, 392 k-points): 31 s on 4 vCPUs (AMD EPYC).", "Together these used 14 vCPU-minutes."]}}